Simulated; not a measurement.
{"material": "amorphous SiO₂/largely crystalline HfO₂ with an oxide layer of 50% Tc and 50% Yb", "family": "dipole layers between amorphous silica and largely crystalline hafnia", "design": {"dopant": "Tc", "codopant": "Yb", "share": 50}, "added_cations_1e14_per_cm2": {"Tc": 3.63, "Yb": 3.63}, "method": "Learned potentials made this structure. NEP89 quenched the two films, and PET-MAD relaxed them, and then, with every mass set to 25 u, melted the middle of the stack at 5000 K, held it at 3200 K for 4.5 ps, cooled it to 1400 K in 9 ps and then to 100 K, and relaxed it. r²SCAN in VASP at 420 eV (PAW, Γ point, dipole correction) then relaxed it for up to 12 steps, towards 0.12 eV/Å. Atoms tagged 0 stayed where the potentials put them, and those tagged 2 moved as one body. A threshold shift is the vacuum step of a blank, which is the same stack with a layer of HfO₂, less this stack's. The learned potential is poor for open 4f shells, so it melted Lu in place of Yb, and only the DFT relaxation tells the two apart. There Yb is trivalent, with its 4f electrons held in the core, so their levels are left out of the gap. In trials with Tc alone, no chain of bonds joined the silica to the hafnia in 8 of 11 cells. The shift of such a cell is that of two separate faces with the oxide between them, and not of a bonded gate stack. Our DFT code has no PAW file of Eu, Gd or Yb with 4f in the core, so VASP calculated these cells. The undoped ones are our DFT code's.", "check_against_measurements": "This method missed its check: for six elements, differences between mean shifts were 0.32 V off, where 0.25 was allowed and predicting no change gives 0.44. That supports a large change's direction, and not its size. The other quantities are unchecked. No measured shift was compared for Tc. No measured shift was compared for Yb.", "limits": "There is no silicon channel, gate metal or fixed charge, and the layer was put at the interface by hand. The potentials have no explicit long-range electrostatics. PET-MAD's energies favour large dipoles more than r²SCAN's do, so it probably exaggerates differences between layers. The slab's free faces can set its gap. The melt's height is fixed by an assumed volume for each oxide, which the added thickness mostly repeats.", "note": "This is one small glass. Its step scatters from glass to glass by 0.6 to 1.2 V, depending on the layer, so only the mean of many is a prediction. A state's shares are of its weight inside VASP's PAW spheres, and another division would give other shares.", "zero_of_the_shifts": "The blank only adds HfO₂ to HfO₂, which should shift nothing, yet its vacuum step lies 0.26 ± 0.05 V from that of the stack with no layer, for an unknown cause. So the zero of these shifts is unsure by about that much, and those from the blank were mostly more negative than the measured ones.", "r2SCAN": {"vacuum_step_hafnia_less_silica_eV": -1.057, "slab_gap_eV": 0.693, "highest_filled_state_shares": {"O": 0.89, "Si": 0.0, "Hf": 0.1, "Tc": 0.0, "Yb": 0.01}, "lowest_empty_state_shares": {"O": 0.34, "Si": 0.0, "Hf": 0.05, "Tc": 0.61, "Yb": 0.01}, "threshold_shift_V": 0.141, "largest_force_left_eV_per_angstrom": 0.462, "dopants": {"Tc": {"effective_coordination_number": 4.37, "oxygen_bond_angstrom": 1.758, "share_of_its_oxygens_on_Si": 0.05, "share_of_its_oxygens_on_Hf": 0.68}, "Yb": {"effective_coordination_number": 5.43, "oxygen_bond_angstrom": 2.197, "share_of_its_oxygens_on_Si": 0.19, "share_of_its_oxygens_on_Hf": 0.71}}, "Si_O_Si_bridges": 44, "oxygens_on_one_Si": 8, "O_O_bonds": 0}, "structure_from_the_learned_potentials": {"cell_angstrom": [10.5, 10.5, 31.0], "elements": "O O O O O O O O O O Si O O Si O Si O Si Si Si O O Si O Si Si O O O O O O O O O Si Si Si Si O O O O Si Si Si Si O O O O O O Si O Si Si Si O Si Si O O O Si O O O O O O O O O Hf O O Hf O O O O Hf Hf O Hf Hf O O O O O O O Hf Hf Hf O O O Hf O O O O Hf O O O O O Hf Hf O O O O Hf O O O Hf Hf O O Hf Hf O O O Hf O Hf O O Hf Hf O Hf O Hf O O O O Tc O O O O O Yb Tc O O O O O O O O O O Tc Yb Tc O O Yb Yb O O", "tags": "1111110101100110011011001100011111101000000011001010110101000101010000002122121222221111211211111221122111122212122222112121221122222111112122111111111111111111111111111111", "positions_angstrom": [[2.828, 2.934, 14.104], [3.879, 0.244, 15.513], [9.753, 9.598, 11.143], [1.261, 0.501, 10.21], [9.782, 4.98, 11.338], [4.786, 3.833, 19.719], [4.453, 9.65, 6.973], [8.376, 3.145, 12.767], [8.537, 1.467, 6.524], [8.583, 7.218, 10.687], [4.045, 5.512, 12.249], [7.376, 3.233, 5.211], [0.946, 4.693, 7.213], [3.245, 1.826, 12.94], [5.672, 0.073, 10.769], [6.876, 3.673, 9.135], [5.668, 2.308, 6.736], [5.938, 9.27, 11.698], [1.386, 2.1, 10.52], [7.638, 4.477, 6.252], [7.502, 4.757, 10.149], [6.952, 2.128, 9.688], [7.037, 1.801, 5.996], [3.736, 7.984, 9.032], [9.813, 3.63, 12.282], [10.398, 10.235, 9.785], [4.227, 7.091, 6.625], [0.634, 2.072, 6.804], [2.06, 8.692, 7.106], [9.225, 7.662, 13.187], [4.357, 6.654, 13.367], [4.005, 6.043, 10.708], [7.491, 9.282, 12.09], [0.057, 2.511, 11.336], [8.324, 5.608, 14.985], [10.15, 5.696, 7.237], [8.32, 7.171, 14.488], [1.544, 3.213, 7.542], [5.978, 0.838, 9.383], [6.539, 0.26, 5.619], [0.088, 8.867, 8.939], [5.784, 6.479, 8.602], [7.687, 3.846, 7.75], [4.573, 2.698, 7.862], [5.224, 7.815, 14.07], [4.826, 7.068, 9.794], [0.469, 8.68, 7.357], [9.09, 5.178, 6.112], [5.718, 7.971, 10.769], [5.279, 3.87, 8.777], [4.814, 7.97, 15.627], [10.352, 9.984, 6.581], [2.689, 2.279, 11.478], [8.806, 8.407, 11.78], [9.738, 0.863, 8.711], [1.868, 4.311, 13.906], [5.798, 6.813, 6.994], [8.862, 5.687, 10.222], [4.536, 1.378, 8.818], [9.944, 0.983, 7.111], [3.575, 8.362, 7.443], [6.785, 7.412, 14.041], [6.461, 5.6, 6.165], [2.521, 5.061, 12.621], [6.073, 9.755, 6.836], [5.149, 4.375, 12.311], [9.519, 5.755, 8.73], [6.605, 8.215, 6.684], [3.15, 3.108, 7.201], [6.627, 10.364, 8.252], [1.504, 2.949, 9.13], [10.481, 7.232, 6.84], [4.796, 1.47, 23.971], [2.128, 4.97, 15.346], [1.293, 8.192, 25.361], [1.291, 9.445, 23.778], [4.966, 1.037, 19.978], [6.542, 5.607, 24.26], [10.207, 5.654, 22.219], [1.296, 6.72, 23.973], [6.542, 4.232, 25.731], [8.289, 9.447, 23.778], [10.043, 5.609, 24.261], [4.795, 2.94, 25.363], [1.5, 6.015, 19.771], [1.188, 6.697, 21.745], [7.127, 4.575, 16.188], [8.656, 7.978, 19.796], [8.292, 6.723, 23.971], [6.733, 0.284, 22.111], [0.342, 7.178, 17.647], [1.296, 4.194, 23.781], [8.053, 5.257, 19.463], [2.692, 0.623, 22.212], [8.973, 8.157, 17.761], [4.936, 7.355, 17.536], [1.148, 2.308, 21.857], [3.045, 1.792, 25.788], [3.042, 4.233, 25.739], [4.338, 9.363, 17.901], [7.018, 6.817, 20.004], [10.038, 1.794, 25.788], [3.045, 7.044, 25.789], [2.216, 0.542, 13.361], [9.423, 10.033, 17.634], [1.441, 9.799, 21.379], [6.925, 7.547, 17.968], [6.542, 9.484, 25.736], [8.293, 1.475, 23.962], [4.793, 6.722, 23.969], [4.935, 7.129, 19.729], [10.04, 0.358, 24.262], [4.657, 4.219, 21.6], [6.542, 7.041, 25.788], [10.043, 7.043, 25.787], [4.799, 9.446, 23.776], [4.79, 4.195, 23.78], [3.042, 0.358, 24.261], [2.845, 3.245, 21.277], [8.052, 3.276, 17.289], [1.292, 1.47, 23.978], [4.685, 7.521, 21.773], [4.794, 8.191, 25.361], [5.452, 5.439, 16.957], [3.043, 9.484, 25.73], [8.293, 2.942, 25.357], [0.801, 0.48, 18.323], [10.243, 3.309, 20.912], [8.293, 4.199, 23.775], [6.548, 1.79, 25.785], [8.292, 8.192, 25.362], [10.041, 4.235, 25.732], [6.545, 0.355, 24.26], [1.066, 0.655, 16.133], [4.555, 2.287, 17.428], [3.268, 2.598, 19.26], [9.202, 3.668, 19.29], [2.95, 6.398, 17.454], [1.293, 2.943, 25.365], [0.928, 9.436, 19.467], [3.044, 5.605, 24.265], [10.038, 9.485, 25.733], [10.308, 0.492, 22.075], [6.602, 8.199, 21.54], [8.748, 8.004, 15.798], [4.445, 0.437, 17.063], [1.481, 8.742, 14.852], [3.258, 5.809, 22.127], [5.895, 3.544, 15.115], [2.822, 8.285, 21.567], [5.986, 5.761, 21.805], [8.028, 1.168, 17.914], [1.093, 10.346, 14.592], [0.343, 3.926, 13.533], [2.835, 0.842, 18.062], [9.944, 1.915, 18.48], [1.555, 1.431, 20.047], [0.088, 4.629, 17.909], [7.46, 2.535, 19.686], [10.034, 10.42, 14.007], [0.057, 8.3, 21.746], [4.783, 1.522, 13.007], [7.698, 0.179, 19.911], [6.474, 1.371, 20.715], [8.526, 9.312, 21.526], [1.387, 5.799, 18.056], [5.077, 9.127, 13.075], [2.502, 3.948, 18.064], [6.31, 2.96, 13.113], [3.849, 4.089, 16.274], [6.149, 2.703, 21.847], [6.214, 0.386, 16.993]]}, "structure_after_r2SCAN": {"cell_angstrom": [10.5, 10.5, 31.0], "elements": "O O O O O O O O O O Si O O Si O Si O Si Si Si O O Si O Si Si O O O O O O O O O Si Si Si Si O O O O Si Si Si Si O O O O O O Si O Si Si Si O Si Si O O O Si O O O O O O O O O Hf O O Hf O O O O Hf Hf O Hf Hf O O O O O O O Hf Hf Hf O O O Hf O O O O Hf O O O O O Hf Hf O O O O Hf O O O Hf Hf O O Hf Hf O O O Hf O Hf O O Hf Hf O Hf O Hf O O O O Tc O O O O O Yb Tc O O O O O O O O O O Tc Yb Tc O O Yb Yb O O", "tags": "1111110101100110011011001100011111101000000011001010110101000101010000002122121222221111211211111221122111122212122222112121221122222111112122111111111111111111111111111111", "positions_angstrom": [[2.918, 3.013, 14.022], [4.268, 0.212, 15.26], [9.818, 9.656, 11.108], [1.325, 0.523, 10.179], [9.852, 5.001, 11.311], [5.269, 3.993, 19.291], [4.453, 9.65, 6.973], [8.526, 3.177, 12.762], [8.537, 1.467, 6.524], [8.598, 7.23, 10.639], [4.066, 5.53, 12.227], [7.376, 3.233, 5.211], [0.946, 4.693, 7.213], [3.424, 1.944, 12.841], [5.675, 0.087, 10.765], [6.876, 3.673, 9.135], [5.668, 2.308, 6.736], [6.014, 9.273, 11.628], [1.496, 2.114, 10.515], [7.638, 4.477, 6.252], [7.523, 4.74, 10.172], [6.953, 2.131, 9.696], [7.037, 1.801, 5.996], [3.736, 7.984, 9.032], [9.95, 3.682, 12.285], [10.454, 10.264, 9.751], [4.227, 7.091, 6.625], [0.634, 2.072, 6.804], [2.06, 8.692, 7.106], [9.403, 7.722, 13.044], [4.516, 6.563, 13.416], [4.007, 6.124, 10.726], [7.567, 9.307, 12.008], [0.232, 2.539, 11.418], [8.74, 5.806, 15.01], [10.15, 5.696, 7.237], [8.526, 7.296, 14.356], [1.544, 3.213, 7.542], [5.978, 0.838, 9.383], [6.539, 0.26, 5.619], [0.088, 8.867, 8.939], [5.784, 6.479, 8.602], [7.687, 3.846, 7.75], [4.573, 2.698, 7.862], [5.43, 7.777, 13.962], [4.847, 7.096, 9.779], [0.469, 8.68, 7.357], [9.09, 5.178, 6.112], [5.805, 7.985, 10.695], [5.279, 3.87, 8.777], [5.122, 8.068, 15.499], [10.352, 9.984, 6.581], [2.864, 2.349, 11.37], [8.889, 8.446, 11.681], [9.738, 0.863, 8.711], [1.932, 4.384, 13.925], [5.798, 6.813, 6.994], [8.884, 5.689, 10.217], [4.536, 1.378, 8.818], [9.944, 0.983, 7.111], [3.575, 8.362, 7.443], [6.975, 7.288, 13.847], [6.461, 5.6, 6.165], [2.534, 5.177, 12.646], [6.073, 9.755, 6.836], [5.079, 4.313, 12.209], [9.519, 5.755, 8.73], [6.605, 8.215, 6.684], [3.15, 3.108, 7.201], [6.627, 10.364, 8.252], [1.504, 2.949, 9.13], [10.481, 7.232, 6.84], [5.325, 1.681, 23.495], [2.277, 5.074, 15.35], [1.823, 8.402, 24.885], [1.82, 9.656, 23.301], [5.45, 1.206, 19.524], [7.072, 5.817, 23.784], [10.751, 5.855, 21.736], [1.825, 6.93, 23.497], [7.071, 4.443, 25.254], [8.819, 9.658, 23.302], [10.572, 5.819, 23.784], [5.324, 3.15, 24.886], [1.86, 6.195, 19.223], [1.707, 6.899, 21.236], [7.553, 4.717, 16.135], [9.204, 7.913, 19.473], [8.822, 6.933, 23.494], [7.182, 0.417, 21.666], [0.731, 7.178, 17.058], [1.826, 4.404, 23.305], [8.441, 5.351, 18.626], [3.245, 0.824, 21.762], [9.399, 8.19, 17.445], [5.36, 7.494, 17.368], [1.622, 2.496, 21.401], [3.574, 2.003, 25.312], [3.572, 4.444, 25.263], [4.907, 9.594, 17.7], [7.516, 6.842, 19.65], [10.568, 2.004, 25.312], [3.574, 7.254, 25.312], [2.475, 0.564, 13.144], [9.932, 10.03, 17.4], [1.985, 9.993, 20.979], [7.338, 7.764, 17.736], [7.072, 9.694, 25.26], [8.823, 1.686, 23.486], [5.323, 6.932, 23.493], [5.397, 7.202, 19.444], [10.57, 0.568, 23.785], [5.112, 4.428, 21.147], [7.071, 7.252, 25.311], [10.572, 7.254, 25.31], [5.328, 9.657, 23.3], [5.32, 4.405, 23.303], [3.572, 0.568, 23.784], [3.346, 3.414, 20.86], [8.547, 3.224, 16.86], [1.822, 1.681, 23.501], [5.209, 7.736, 21.419], [5.324, 8.402, 24.884], [5.858, 5.595, 16.824], [3.573, 9.695, 25.253], [8.822, 3.152, 24.881], [1.295, 0.55, 17.966], [10.733, 3.483, 20.421], [8.822, 4.41, 23.299], [7.077, 2.001, 25.309], [8.822, 8.402, 24.886], [10.571, 4.446, 25.256], [7.075, 0.565, 23.784], [1.49, 0.325, 15.842], [4.983, 2.477, 17.042], [3.759, 2.727, 18.876], [9.681, 3.733, 18.796], [3.408, 6.555, 17.114], [1.822, 3.154, 24.889], [1.596, 9.514, 19.071], [3.573, 5.816, 23.789], [10.567, 9.695, 25.257], [10.832, 0.694, 21.623], [7.119, 8.339, 21.1], [8.889, 8.315, 15.541], [4.921, 0.571, 16.735], [1.654, 8.571, 14.2], [3.776, 6.009, 21.659], [6.267, 3.853, 14.938], [3.371, 8.488, 21.187], [6.559, 5.888, 21.399], [8.526, 1.143, 17.505], [1.341, 10.21, 14.227], [0.407, 4.016, 13.583], [3.261, 1.034, 17.617], [10.408, 1.964, 18.107], [2.051, 1.569, 19.65], [0.526, 4.651, 17.498], [7.939, 2.614, 19.225], [10.27, 10.473, 13.75], [0.592, 8.501, 21.315], [4.954, 1.623, 13.019], [8.125, 0.23, 19.467], [6.964, 1.513, 20.299], [9.038, 9.418, 21.085], [1.814, 5.851, 17.526], [5.179, 9.073, 13.002], [2.954, 4.132, 17.761], [6.465, 3.074, 13.002], [4.293, 4.28, 15.987], [6.599, 2.862, 21.353], [6.656, 0.651, 16.43]]}, "run_times": ["melt and quench of 2 cells with the learned potential PET-MAD, 64 runs (172 atoms): 3,918 to 6,129 s each on 4 vCPUs (AMD EPYC).", "r²SCAN relaxation in VASP, 125 runs (172 atoms): 1,512 to 23,569 s each on 16 vCPUs (AMD EPYC, Intel Xeon).", "HSE06 single point in VASP, 4 runs (172 atoms): 1,584 to 2,868 s each on 16 vCPUs (AMD EPYC).", "r²SCAN relaxation in VASP, with no result as it passed its time limit, 2 runs: 24,004 s each on 16 vCPUs (AMD EPYC)."]}